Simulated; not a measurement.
{"formula": "Ba6Se3SBr2", "space_group": "C2/m", "property": "orbital make-up of the electronic states", "method": {"name": "r²SCAN+rVV10, with Löwdin's projections of the states", "program": "our DFT code", "known_error": "In our tests on 61 crystals, our DFT code and VASP agreed within 0.05 eV on a centre and 1 point on a share nine times in ten, but another choice of orbitals often changes a share by 10 to 60% of itself, and typically moves a centre by 0.1 eV, or by 0.3 for an early metal's d and 0.7 for a metal's p."}, "notes": ["Our DFT code projects the states on free atoms' orbitals, made orthogonal by Löwdin's method, and our own script averages over energy, so counts and shares are approximate.", "A shell's centre is the mean energy of the middle 80% of its filled states, over all its element's atoms, and its marks are the means around their 10% and 90% points. Its count includes its share of the bonds, so a formally empty shell has one too.", "Energies are from the Fermi level, and states are counted down to −17 eV. A shell may have gaps between its marks, so its centre is a mean and needn't be a level. Weight in a distant band can pull a mark far out, and the centre too.", "Densities of states are of both spins, and are converged to about 5%, except beside narrow peaks and in dips. Those at the Fermi level are averaged over about 0.1 eV, so beside a steep edge they take in its tail.", "The rest of the states lies in shells that aren't named, such as most elements' outer s, or in no orbital, as between the atoms. Most metals' empty p shells aren't projected on, so their neighbours' counts and shares take in part of that weight.", "The empty d shell of Ba is projected on for the shares, and not for the counts.", "The d shell of Ba is wide enough to take in part of the neighbours' states, so its weight at the Fermi level can be too high.", "These states are calculated without spin–orbit coupling, which would split Ba 5p, Br 4p and Se 4p."], "structure": {"cell": {"a": 8.032, "b": 13.918, "c": 7.963, "beta": 109.61}, "sites": [["Ba", "4i", 0.2676, 0, 0.7575], ["Ba", "8j", 0.2449, 0.3405, 0.7567], ["Se", "2a", 0, 0, 0], ["Se", "4g", 0, 0.3291, 0], ["S", "2d", 0, 0.5, 0.5], ["Br", "4h", 0, 0.1661, 0.5]], "relaxed_in": "r²SCAN+rVV10", "starting_structure": "a calculated one from the Alexandria database"}, "values": {"filled_shells": {"Ba 5p": {"electrons_per_atom": 6.0, "centre_eV": -14.85, "lower_mark_eV": -15.4, "upper_mark_eV": -14.1}, "Se 4p": {"electrons_per_atom": 5.4, "centre_eV": -3.83, "lower_mark_eV": -4.4, "upper_mark_eV": -3.5}, "S 3p": {"electrons_per_atom": 5.4, "centre_eV": -3.92, "lower_mark_eV": -4.4, "upper_mark_eV": -3.5}, "Br 4p": {"electrons_per_atom": 5.8, "centre_eV": -6.33, "lower_mark_eV": -6.5, "upper_mark_eV": -6.2}}, "states_at_the_fermi_level_per_eV_per_atom": 0.33, "mean_states_per_eV_per_atom_in_ranges_from_the_fermi_level": {"−1.5 to 0 eV": 0.11, "−0.3 to 0 eV": 0.29, "0 to 0.3 eV": 0.41, "0 to 1.5 eV": 0.61}, "shares_at_the_fermi_level_percent": {"Ba 5d": 91, "Se 4p": 2, "Br 4p": 1, "S 3p": 1, "the rest": 5}, "states_at_the_fermi_level_per_eV_per_atom_of_its_element": {"Ba 5d": 0.6, "Se 4p": 0.032, "S 3p": 0.034, "Br 4p": 0.026}}, "ground_state": {"method": "r²SCAN+rVV10", "program": "our DFT code", "energy_above_hull_meV_per_atom": 4, "magnetic_order": "none"}, "notes_on_the_results": {"notes": ["Within 1.5 eV of the Fermi level the density of states, per eV and atom and averaged over about 0.1 eV, is highest (0.90) at the upper end of that range. Unaveraged, it is under 0.002, as in a gap or a very light band, from about −3.40 to −0.85 eV."]}, "run_times": {"this_property": ["Our DFT code, r²SCAN+rVV10 single point with density of states, 2 runs (12 atoms, 180 k-points, 900-point k-mesh for the density of states): 1.8 to 2.2 min each on 16 vCPUs (Intel Xeon).", "Of these, the runs added for the analysis of the shells (methods run: r²SCAN+rVV10) used 29 vCPU-minutes.", "Of these, the runs added for the analysis of the Fermi level (methods run: r²SCAN+rVV10) used 35 vCPU-minutes.", "A calculation may also rest on runs that weren't added for it."]}}